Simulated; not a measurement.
{"formula": "MgZnTe2", "space_group": "P-4m2", "property": "point defect", "of": {"defect": "Te vacancy"}, "method": {"name": "HSE06 supercell at one k-point, with the atoms held where r²SCAN+rVV10 left them after a search in PBEsol, and corrected for its size", "program": "VASP 6.6.1, with our DFT code for the band gap and the permittivities, and pydefect 0.10.1 for the correction", "known_error": "Seven anion vacancies' levels were 0.5 eV from measured ones on average."}, "notes": ["Charges from +2 to −4 were calculated, in a supercell of 48 atoms whose images lie 11.7 Å apart. There, at one mean-value k-point, away from Γ, VASP relaxed 19 defect structures with PBEsol, and then, with r²SCAN+rVV10, the best at each charge that the defect held. A relaxation stops, often at its first step in the second functional, once it is predicted to gain under 4 meV more in the first or 8 meV in the second, and that gain is counted. One that runs out of steps may have up to 50 meV left. The size correction (after Kumagai and Oba) uses a static permittivity of 8.6 to 8.8 by axis.", "The remaining notes are on the crystal's structure and ground state.", "The gap in r²SCAN+rVV10 is typically 20 to 30% too narrow, by our tests.", "With spin–orbit coupling a gap in r²SCAN+rVV10 is usually too narrow, so it needn't be nearer the real one than the gap without."], "caution": "Some of these results are doubtful; see the notes after them.", "values": {"host_band_gap_eV": 2.54, "stable_charges": [2, 0, -2], "further_charges_may_be_stable": true, "transition_levels": [{"charges": "+2/0", "above_valence_band_eV": 1.29, "below_conduction_band_eV": 1.25}, {"charges": "0/-2", "above_valence_band_eV": 2.26, "below_conduction_band_eV": 0.28}]}, "structure": {"cell": {"a": 4.409, "c": 6.319}, "sites": [["Mg", "1a", 0, 0, 0], ["Zn", "1c", 0.5, 0.5, 0.5], ["Te", "2g", 0, 0.5, 0.2651]], "relaxed_in": "r²SCAN+rVV10", "starting_structure": "a calculated one, made by putting other elements into a structure from the Materials Project or the Crystallography Open Database and relaxing it with the learned potential PET-OMat"}, "ground_state": {"method": "r²SCAN+rVV10", "program": "our DFT code", "energy_above_hull_meV_per_atom": 21, "magnetic_order": "none"}, "notes_on_the_results": {"notes": ["VASP then ran HSE06 on five of the defect's structures and on the perfect cell, with the atoms held. Those are the states that were stable in r²SCAN or might become so, and the hybrid hasn't tested any other charge. The valence-band top is the perfect cell's highest level, moved by r²SCAN's step from its k-point to the true top, and the gap of 2.5 eV is HSE06's by our DFT code. These values leave out spin–orbit coupling, which narrows the ground state's gap by 0.26 eV.", "As the Fermi level rises through the gap, the defect's charge goes from +2 to 0, then −2. (+2/0) lies 1.29 eV above the valence-band top and 1.25 eV below the conduction-band bottom. It takes more than one electron at once (negative U), and there the charge +1 lies 0.18 eV higher. (0/−2) lies 2.26 eV above the valence-band top and 0.28 eV below the conduction-band bottom. It takes more than one electron at once, but there the charge −1 lies 0.09 eV higher, so near that a negative U isn't shown.", "Counting from the valence-band top, the study from r²SCAN+rVV10's energies, in the same gap, has (+2/0) at 1.16 eV; (0/−2) at 2.14 eV.", "At a charge of +2, its 2 nearest Zn (at first 2.66 Å away) move about 0.7 Å outwards, and its 2 nearest Mg (at first 2.77 Å away) move about 0.6 Å outwards. At a charge of 0, its 2 nearest Zn (at first 2.66 Å away) move by up to 0.7 Å outwards and 0.8 Å inwards, and its 2 nearest Mg (at first 2.77 Å away) move about 0.5 Å inwards. At a charge of −2, its 2 nearest Zn (at first 2.66 Å away) move about 0.65 Å inwards, and its 2 nearest Mg (at first 2.77 Å away) move about 0.9 Å inwards.", "That near the conduction-band bottom, and at so high a charge, (0/−2) may not lie in the gap at all, given the error of the correction for the cell's size.", "HSE06 often makes so wide a gap too narrow, by a few tenths of an eV or, in the widest, by over 2 eV, so levels may lie further from one edge or both than is given, and one just inside the true gap may be missed.", "The remaining notes are on the crystal's structure and ground state.", "Another structure of this formula, one from Alexandria in space group I-42d, lies 6 meV per atom below the crystal."]}, "run_times": {"this_property": ["Our DFT code, r²SCAN single point, 2 runs (4 atoms): 5 s (72 k-points) and 7 s (294 k-points) on 4 vCPUs (AMD EPYC).", "Our DFT code, r²SCAN single point with band energies, 2 runs (4 atoms, 72 k-points): 5 s (bands at 10 k-points) and 9 s (bands at 63 k-points) on 4 vCPUs (AMD EPYC).", "Our DFT code, HSE06 single point with band energies (4 atoms, 72 k-points, bands at 2 k-points): 29 s on 16 vCPUs (AMD EPYC).", "Our DFT code, r²SCAN single point with band energies (4 atoms, 245 k-points, bands at 4 k-points): 4 s on 4 vCPUs (Intel Xeon 6975P-C).", "Our DFT code, r²SCAN DFPT Γ-point phonons, permittivity and Born charges with their ground state (4 atoms, 108 k-points, 256-point k-mesh for the density and further k-points of its own for the field's response): 42 s on 4 vCPUs (Intel Xeon 6975P-C).", "pydefect, finite-size charge corrections, 26 runs: 1 to 4 s each on 4 vCPUs (AMD EPYC), summing to 64 s.", "Its runs, timed or not, include those on the perfect crystal, and the semilocal search for the defect's structures."]}}